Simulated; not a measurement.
{"formula": "K2Cd(SeO3)2", "space_group": "R-3m", "property": "point defect", "of": {"defect": "interstitial H"}, "method": {"name": "HSE06 supercell at one k-point, with the atoms held where r²SCAN left them after a search in PBEsol, and corrected for its size", "program": "VASP 6.6.1, with our DFT code for the band gap and the permittivities, and pydefect 0.10.1 for the correction"}, "notes": ["Charges from +1 to −1 were calculated, in a supercell of 66 atoms whose images lie 10.7 Å apart. There, at one mean-value k-point, away from Γ, VASP relaxed ten defect structures with PBEsol, and then, with r²SCAN, the best at each charge that the defect held. A relaxation stops, often at its first step in the second functional, once it is predicted to gain under 4 meV more in the first or 8 meV in the second, and that gain is counted. One that runs out of steps may have up to 50 meV left. The size correction (after Kumagai and Oba) uses a static permittivity of 5.0 to 10.4 by axis.", "Only its likeliest places were calculated, so a lower one may have been missed. Only the nearest neighbours are listed, so longer bonds may be left out.", "The remaining notes are on the crystal's structure and ground state.", "The gap in r²SCAN is typically 20 to 30% too narrow, by our tests."], "caution": "Some of these results are doubtful; see the notes after them.", "structure": {"cell": {"a": 5.699, "c": 18.914}, "sites": [["K", "6c", 0, 0, 0.196], ["Cd", "3a", 0, 0, 0], ["Se", "6c", 0, 0, 0.3762], ["O", "18h", 0.1561, 0.8439, 0.5861]], "relaxed_in": "r²SCAN", "starting_structure": "a measured one from the Crystallography Open Database"}, "values": {"host_band_gap_eV": 5.47, "stable_charges": [1, -1], "transition_levels": [{"charges": "+1/-1", "above_valence_band_eV": 3.46, "below_conduction_band_eV": 2.01}]}, "ground_state": {"method": "r²SCAN", "program": "our DFT code", "energy_above_hull_meV_per_atom": 0, "magnetic_order": "none"}, "notes_on_the_results": {"notes": ["VASP then ran HSE06 on four of the defect's structures and on the perfect cell, with the atoms held. Those are the states that were stable in r²SCAN or might become so, and the hybrid hasn't tested any other charge. The valence-band top is the perfect cell's highest level, moved by r²SCAN's step from its k-point to the true top, and the gap of 5.5 eV is HSE06's by our DFT code.", "As the Fermi level rises through the gap, the defect's charge goes from +1 to −1. (+1/−1) lies 3.46 eV above the valence-band top and 2.01 eV below the conduction-band bottom. It takes more than one electron at once (negative U), and there the charge 0 lies 0.18 eV higher.", "Counting from the valence-band top, the study from r²SCAN's energies, in the same gap, has (+1/−1) at 3.38 eV.", "At a charge of +1, it has 1 O at 1.10 Å, and one O atom has moved 0.8 Å towards it. At a charge of −1, it has 1 O at 0.97 Å, and one Se atom has moved 0.7 Å away from it.", "In r²SCAN the lowest state at a charge of −1 came from the proton's own structure, and lies 0.72 eV below the best from the other starting structures.", "HSE06 often makes so wide a gap too narrow, by a few tenths of an eV or, in the widest, by over 2 eV, so levels may lie further from one edge or both than is given, and one just inside the true gap may be missed."], "on_the_method": {"known_error": "This sort of defect wasn't checked systematically, but donors' levels deeper than 0.1 eV were 0.3 eV from measured ones on average, and anion vacancies' 0.5 eV."}}, "run_times": {"this_property": ["Our DFT code, r²SCAN single point (11 atoms, 4×4×4 k-mesh): 6 s on 4 vCPUs (Intel Xeon).", "Our DFT code, HSE06 single point with band energies (11 atoms, 36 k-points, bands at 3 k-points): 32 s on 16 vCPUs (Intel Xeon).", "Our DFT code, r²SCAN single point with band energies (11 atoms, 100 k-points, bands at 4 k-points): 9 s on 4 vCPUs (Intel Xeon).", "Our DFT code, r²SCAN DFPT Γ-point phonons, permittivity and Born charges with their ground state (11 atoms, 4×4×4 k-mesh, further k-points of its own for the field's response): 27 s on 16 vCPUs (Intel Xeon).", "pydefect, finite-size charge corrections, 14 runs: 2 to 3 s each on 4 vCPUs, summing to 30 s.", "Its runs, timed or not, include those on the perfect crystal, and the semilocal search for the defect's structures."]}}